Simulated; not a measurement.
{"guest": "S", "face": "Ti₅Si₃(0001)", "about": "S in place of Si, from the face inwards. That bears on whether it gathers at the face of a growing film of Ti5Si3, or is buried in it. The face was cut from the crystal with a = 7.44, c = 5.10 Å, with Si and Ti outermost. In r²SCAN+rVV10 a thinner clean slab has a lower magnetic state, which isn't used.", "method": "Plane-wave PAW DFT in VASP 6.6.1, with its usual datasets at 450 eV. rev-vdW-DF2 made the structures, from the proposals of the learned potential PET-MAD. RPBE, BEEF-vdW and r²SCAN+rVV10 are single points on those, with all lengths scaled to each one's own lattice. The face is an ideal one, in a small cell with no other defect, and energies are electronic unless they say otherwise. The slab is Ti28Si18, 12.8 Å thick with its lowest 16 atoms held, in a cell of 0.48 nm² by 26.3 Å. Its k-mesh is 3×3 for structures and 5×5 for energies, which are extrapolated from a Gaussian smearing of 0.2 eV, and have a dipole correction. The slab's runs have no spin, and each state was tested for a magnet from one start in rev-vdW-DF2. Against rev-vdW-DF2's, lengths are +1.1% in RPBE, +0.2% in BEEF-vdW, +0.0% in r²SCAN+rVV10. The guest is counted from H2S less H2, in the gas, and the atom that it replaces from solid Si, which needn't be in equilibrium with this compound.", "search": "One Si atom was replaced in each of 3 of its planes. At each site, PET-MAD relaxed 32 starts up to 1.5 Å off the site, and DFT the lowest one or two that stayed within 2.4 Å of it and left the other atoms on theirs. Any structure in which whole planes of the film had slid was set aside, even if lower, since these values are for the unfaulted film. The guest may be lower between the atoms, on top of the face, or where a neighbour has filled the site, none of which is sought here, and nor is any barrier.", "known_errors": ["Our check against measurements, mostly quoted ones, had only lone atoms in pure metals, with no halogen and only two on a lattice site. It added the interstitials' zero-point energies. For the deepest H's energy against the enthalpy of solution in the bulk, in 14 cases (H), rev-vdW-DF2 was off by a mean 0.11 eV (24% of their mean size), and by 21% in the changes between them, which met our mark. The first figure is 42% in RPBE, 52% in BEEF-vdW and 23% in r²SCAN+rVV10. For the face's state against the deepest, beside the enthalpy of segregation, in 15 cases (C, S, Si and H), rev-vdW-DF2 was off by a mean 0.29 eV (23% of their mean size), and by 56% in the changes between them, which missed our mark. The first figure is 25% in RPBE, 25% in BEEF-vdW and 30% in r²SCAN+rVV10. Those on a lattice site were off by 0.70 eV (50%) and 0.75 eV (79%), against measurements that we had marked beforehand as weak.", "In random samples, the differences between a case's states and tops moved by a mean 0.01 eV (1% of their mean size) and at most 0.10 eV, in 174 cases, with two more k-points each way in rev-vdW-DF2. Lone atoms' formation energies then moved by a mean 0.01 eV (1% of their mean size) and at most 0.14 eV, in 171 cases. The Bader charges' grid wasn't tested.", "Our DFT code, a second code with its own datasets, differed on the energies between states and tops by a mean 0.02 eV (1% of their mean size) and at most 0.14 eV, in 122 cases, and in r²SCAN+rVV10 by a mean 0.02 eV (1% of their mean size) and at most 0.15 eV, in 122 cases. It didn't repeat the formation energies.", "On lattice sites, a larger slab moved those differences in rev-vdW-DF2 by a mean 0.11 eV (13% of their mean size) and at most 0.53 eV, in 18 cases, and the formation energies by a mean 0.09 eV (5% of their mean size) and at most 0.59 eV, in 20 cases.", "Between the atoms, a larger slab moved those differences in rev-vdW-DF2 by a mean 0.08 eV (4% of their mean size) and at most 0.37 eV, in 9 cases, and the formation energies by a mean 0.05 eV (4% of their mean size) and at most 0.20 eV, in 9 cases.", "With three times the starts, on the same potential, 1 of 119 states and 1 of 15 tops were new or over 0.05 eV lower."], "sites": [{"site_under_the_outermost_atoms_Å": 0.0, "the_guest_lies": "in the site", "formation_energy_eV": {"rev-vdW-DF2": -2.27, "RPBE": -1.62, "BEEF-vdW": -2.04, "r²SCAN+rVV10": -2.23, "range": "0.65 eV, 32% of their mean size", "signs": "agree"}, "energy_over_that_at_5.1_Å_eV": {"rev-vdW-DF2": -1.37, "RPBE": -1.54, "BEEF-vdW": -1.54, "r²SCAN+rVV10": -1.49, "range": "0.17 eV, 11% of their mean size", "signs": "agree"}, "in_rev-vdW-DF2": {"move_off_the_site_Å": 0.19, "height_over_the_clean_face's_outermost_atoms_Å": -0.01, "nearest_neighbours_Å": {"Ti": [2.41, 2.41, 2.51, 2.51, 2.66]}, "bader_charge_e": -1.31, "largest_move_of_a_film_atom_Å": 0.47, "it_and_its_neighbours_Å": "S 0.00 0.00 -0.01; Ti 0.54 2.35 -0.17; Ti -2.30 0.71 -0.17; Ti 2.24 0.09 -1.13; Ti -1.20 -1.90 -1.13; Ti -0.43 0.75 -2.53"}}, {"site_under_the_outermost_atoms_Å": 2.6, "the_guest_lies": "in the site", "formation_energy_eV": {"rev-vdW-DF2": -0.92, "RPBE": -0.1, "BEEF-vdW": -0.52, "r²SCAN+rVV10": -0.74, "range": "0.82 eV, 144% of their mean size", "signs": "agree"}, "energy_over_that_at_5.1_Å_eV": {"rev-vdW-DF2": -0.02, "RPBE": -0.02, "BEEF-vdW": -0.02, "r²SCAN+rVV10": 0.0, "range": "0.02 eV, of values near zero", "signs": "too near zero to tell"}, "in_rev-vdW-DF2": {"move_off_the_site_Å": 0.09, "height_over_the_clean_face's_outermost_atoms_Å": -2.62, "nearest_neighbours_Å": {"Ti": [2.51, 2.52, 2.52, 2.57, 2.57, 2.66, 2.68, 2.7, 2.7]}, "bader_charge_e": -1.56, "largest_move_of_a_film_atom_Å": 0.1, "it_and_its_neighbours_Å": "S 0.00 0.00 -2.62; Ti -0.93 0.00 -0.29; Ti -1.96 -1.59 -2.62; Ti -1.96 1.59 -2.62; Ti 0.85 -2.09 -3.85; Ti 0.85 2.09 -3.85; Ti -0.98 0.00 -5.09; Ti 2.68 0.00 -2.60; Ti 0.87 -2.11 -1.17; Ti 0.87 2.11 -1.17"}}, {"site_under_the_outermost_atoms_Å": 5.1, "the_guest_lies": "in the site", "formation_energy_eV": {"rev-vdW-DF2": -0.9, "RPBE": -0.08, "BEEF-vdW": -0.5, "r²SCAN+rVV10": -0.75, "range": "0.82 eV, 147% of their mean size", "signs": "agree"}, "in_rev-vdW-DF2": {"move_off_the_site_Å": 0.09, "height_over_the_clean_face's_outermost_atoms_Å": -5.17, "nearest_neighbours_Å": {"Ti": [2.5, 2.5, 2.59, 2.59, 2.61, 2.61, 2.68, 2.69, 2.71]}, "bader_charge_e": -1.53, "largest_move_of_a_film_atom_Å": 0.09, "it_and_its_neighbours_Å": "S 0.00 0.00 -5.17; Ti 0.43 2.46 -5.14; Ti -2.35 0.86 -5.14; Ti -1.38 -1.81 -6.41; Ti 2.26 0.30 -6.41; Ti 2.25 0.29 -3.88; Ti -1.38 -1.80 -3.88; Ti -0.48 0.83 -7.68; Ti -0.49 0.85 -2.66; Ti 1.35 -2.35 -5.13"}}], "doubts": ["Some of these results are doubtful; see the notes after them."], "notes_on_the_results": {"doubts": ["The state at 5.1 Å wasn't fully relaxed, and has a force of 0.09 eV/Å."]}, "run_times": ["rev-vdW-DF2 single points on a crystal at several volumes in VASP, 2 runs (2 to 16 atoms): 395 to 1,258 s each on 16 vCPUs (AMD EPYC, Intel Xeon).", "RPBE single points on a crystal at several volumes in VASP, 2 runs (2 to 16 atoms): 23 to 595 s each on 16 vCPUs (AMD EPYC).", "BEEF-vdW single points on a crystal at several volumes in VASP, 2 runs (2 to 16 atoms): 395 to 1,285 s each on 16 vCPUs (AMD EPYC, Intel Xeon).", "r²SCAN+rVV10 single points on a crystal at several volumes in VASP, 2 runs (2 to 16 atoms): 367 to 1,272 s each on 16 vCPUs (AMD EPYC, Intel Xeon).", "a search with the learned potential PET-MAD, 4 runs (46 atoms): 36 to 56 s each on 16 vCPUs (AMD EPYC, Intel Xeon).", "rev-vdW-DF2 relaxation of a slab in VASP, with the learned potential PET-MAD choosing the steps, 5 runs (46 atoms): 832 to 1,119 s each on 16 vCPUs (AMD EPYC, Intel Xeon).", "rev-vdW-DF2 single point on a slab in VASP, with Bader's charges by critic2, 4 runs (46 atoms): 745 to 1,152 s each on 16 vCPUs (AMD EPYC, Intel Xeon).", "RPBE, BEEF-vdW and r²SCAN+rVV10 single points on a slab in VASP, 4 runs (46 atoms): 3,816 to 5,195 s each on 16 vCPUs (AMD EPYC).", "rev-vdW-DF2 test for spin in VASP, 4 runs (46 atoms): 2,042 to 6,922 s each on 16 vCPUs (AMD EPYC, Intel Xeon).", "rev-vdW-DF2 relaxation of a molecule, and its single points in four functionals, in VASP, 2 runs (2 to 3 atoms): 132 to 206 s each on 16 vCPUs (AMD EPYC)."]}